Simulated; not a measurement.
{"series": "The Si adatom on NiSi (MnP type)", "what_changes": "the face", "about": "These values are gathered from the members' own records, and the series may have further members that aren't given here. A pair of members is compared in the methods that have both. The methods disagree on it if two put it in opposite orders, each by more than any stated margin, and it's otherwise too close to tell if one is within that margin. Signs are counted likewise. A percentage is null where the mean size is within the margin. Agreement between methods doesn't show that they're right.", "quantities": [{"quantity": "its migration barrier in the easiest direction, in eV", "methods_and_checks": ["Plane-wave DFT, on the structures of each member's meta-GGA, which began from a learned potential's search. PBEsol and RPBE are single points. A migration barrier is the highest saddle of the lowest route found on which the defect advances without end, over the lowest form that has the same atoms, which needn't lie on that route. The faces are bare and relaxed, and are ideal cuts unless a note says otherwise. A plane's energy here is the mean of an ideal cut's two sides, so a single face of another plane can be lower. This method missed its lab check. The main method differed from 11 measured barriers of a metal's own adatom, on faces of Al, Cu, Ir, Rh and W, by 22% on average (9 too high), and gave no value for 1 more. Our limit for passing is 20%. Vacancies, formation energies and compounds' faces are unchecked."], "members": [{"member": "(010)", "note": "Its cell has 96 sites. In r²SCAN the Si adatom on (010) rests at 0 K as Si on Ni's site and Ni adatom, which is 0.21 eV lower, and its barrier counts from there. From the route's own lowest form its barrier is 0.42 eV in r²SCAN. In r²SCAN the Ni adatom on (010) forms for under 0.15 eV, so in equilibrium this face wouldn't stay as it was cut. In r²SCAN the Si adatom on (010) forms for under 0.15 eV, so in equilibrium this face wouldn't stay as it was cut.", "r²SCAN": 0.63, "PBEsol": 0.73, "RPBE": 0.54}, {"member": "(011)", "note": "Its cell has 104 sites.", "r²SCAN": 0.27, "PBEsol": 0.26, "RPBE": 0.22}, {"member": "(101)", "note": "Its cell has 80 sites. Its face's top atoms have shifted, to a form that DFT puts under the ideal cut. In r²SCAN the Ni vacancy on (101) forms for under 0.15 eV, so in equilibrium this face wouldn't stay in this form. In r²SCAN the Si adatom on (101) forms for under 0.15 eV, so in equilibrium this face wouldn't stay in this form.", "r²SCAN": 0.04, "PBEsol": 0.01, "RPBE": 0.02}], "agreement": {"margin": 0.05, "all methods": {"on_each_member's_sign": {"agree": 2, "disagree": 0, "too_close_to_tell": 1}, "on_each_pair's_order": {"agree": 3, "disagree": 0}}, "PBEsol against r²SCAN": {"on_each_member's_sign": {"agree": 2, "disagree": 0, "too_close_to_tell": 1}, "on_each_pair's_order": {"agree": 3, "disagree": 0}, "mean_difference": 0.02, "mean_absolute_difference_as_percent_of_the_mean_size": 14.9, "mean_absolute_difference_in_changes_between_members_as_percent_of_their_mean_size": 22.0}, "RPBE against r²SCAN": {"on_each_member's_sign": {"agree": 2, "disagree": 0, "too_close_to_tell": 1}, "on_each_pair's_order": {"agree": 3, "disagree": 0}, "mean_difference": -0.0533, "mean_absolute_difference_as_percent_of_the_mean_size": 17.0, "mean_absolute_difference_in_changes_between_members_as_percent_of_their_mean_size": 11.9}}}]}